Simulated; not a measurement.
{"formula": "Ni2IrSn", "space_group": "P4/mmm", "property": "magnetic moments under pressure", "method": {"name": "r²SCAN, from cells of slightly less and more volume with the shape and atoms relaxed, at 0 K", "program": "dft", "known_error": "In our tests of r²SCAN on three strongly magnetic metals, the net moment's fall with pressure was within 12% of the measured one in two of them, but three times too small in YFe₂, and in 29 crystals whose d ln m/d ln V was 1 or more, another meta-GGA found no magnetic order in half, and typically differed by a factor of two in the rest."}, "notes": ["The values leave out spin–orbit coupling.", "The remaining notes are on the crystal's structure and ground state.", "r²SCAN can give a metal moments that are too large, or that the real one lacks, and can choose the wrong order."], "structure": {"cell": {"a": 3.8, "c": 3.796}, "sites": [["Ni", "2e", 0, 0.5, 0.5], ["Ir", "1a", 0, 0, 0], ["Sn", "1c", 0.5, 0.5, 0]], "relaxed_in": "r²SCAN", "starting_structure": "a calculated one from the Alexandria database"}, "values": {"log_moment_slope_with_log_volume": 2.47, "hydrostatic_bulk_modulus_GPa": 208}, "ground_state": {"method": "r²SCAN", "program": "dft", "energy_above_hull_meV_per_atom": 49, "magnetic_order": "ferromagnetic"}, "notes_on_the_results": {"notes": ["With 2% less and more volume (steps of 0.02 in ln V), and the shape and atoms relaxed, in the same magnetic order, the pressure changes by +4.37 and −3.96 GPa, which is a bulk modulus of 208 GPa. Each 1% of volume changes a by 0.29% and c by 0.42%.", "The integral of the spin density's size, which is 0.32 μB per atom, changes by −4.96% when squeezed and by +4.94% when stretched, so d ln m/d ln V is 2.47. The net moment changes by −0.039 and +0.038 μB per formula unit."]}, "run_times": {"this_property": ["r²SCAN relaxation in a fixed cell, 5 runs (4 atoms, 3,920 k-points, spin-polarised, 1 step): 7 to 24 s each on 16 vCPUs, summing to 64 s."]}}